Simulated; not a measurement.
{"formula": "Bi2ScAlO6", "space_group": "P2_1/c", "property": "electric field gradients and quadrupole couplings", "method": {"name": "r²SCAN", "program": "dft", "known_error": "In our tests on 74 crystals, 83 quadrupole couplings of various elements lay typically 10% from the measured ones, and within 25% four times in five, though small ones can be far off."}, "notes": ["The gradients are for atoms at rest. Vzz is the tensor's principal value of largest size. A coupling is the size of eQVzz/h, for the isotope's tabulated quadrupole moment Q (Stone, IAEA, INDC(NDS)-0833, 2021, and for Bi arXiv:2503.19488). A site's number counts its element's sites in the structure's order. The gradients are calculated with harder PAW data than usual, which can change the gradients at elements other than Bi by about a tenth.", "Spin–orbit coupling is left out, which can move the gradients at and beside Bi. In our tests it moved some heavy elements' by next to nothing, and Bi's in Bi₂Se₃ by over half.", "The remaining notes are on the crystal's structure and ground state.", "With spin–orbit coupling a gap in r²SCAN is usually too narrow, so it needn't be nearer the real one than the gap without."], "caution": "Some of these results are doubtful; see the notes after them.", "values": {"sites": {"Bi": {"Vzz_1e21_V_per_m2": -14.1, "asymmetry": 0.22, "Vzz_axis": "at 42° to its shortest bond (to O)", "isotope": "209Bi", "quadrupole_coupling_size_MHz": 144, "highest_NQR_line_MHz": 24.0}, "Sc": {"Vzz_1e21_V_per_m2": 0.27, "asymmetry": 0.85, "isotope": "45Sc", "quadrupole_coupling_size_MHz": 1.45, "highest_NQR_line_MHz": 0.286}, "Al": {"Vzz_1e21_V_per_m2": 0.123, "asymmetry": 0.56, "isotope": "27Al", "quadrupole_coupling_size_MHz": 0.435, "highest_NQR_line_MHz": 0.124}, "O1": {"Vzz_1e21_V_per_m2": -1.18, "asymmetry": 0.48, "isotope": "17O", "quadrupole_coupling_size_MHz": 0.728, "highest_NQR_line_MHz": 0.209}, "O2": {"Vzz_1e21_V_per_m2": -1.63, "asymmetry": 0.47, "isotope": "17O", "quadrupole_coupling_size_MHz": 1.01, "highest_NQR_line_MHz": 0.292}, "O3": {"Vzz_1e21_V_per_m2": 2.63, "asymmetry": 0.57, "isotope": "17O", "quadrupole_coupling_size_MHz": 1.63, "highest_NQR_line_MHz": 0.462}}}, "structure": {"cell": {"a": 5.446, "b": 5.612, "c": 9.506, "beta": 124.83}, "sites": [["Bi", "4e", 0.2433, 0.0428, 0.7508], ["Sc", "2a", 0, 0, 0], ["Al", "2d", 0.5, 0, 0.5], ["O", "4e", 0.1676, 0.1923, 0.4555], ["O", "4e", 0.2693, 0.7126, 0.456], ["O", "4e", 0.3513, 0.0238, 0.2615]], "relaxed_in": "r²SCAN", "starting_structure": "a calculated one from the Alexandria database"}, "ground_state": {"method": "r²SCAN", "program": "dft", "energy_above_hull_meV_per_atom": 65, "magnetic_order": "none"}, "notes_on_the_results": {"notes": ["By Löwdin's projections, Bi's p orbital along the axis of Vzz holds 0.53 electrons, and the two across it 0.51 each on average. These counts move charge from anions to cations, so they compare only between sites with like neighbours, and to about 0.03 electron. In our tests an imbalance of under 0.2 electron followed the gradient poorly.", "Where the asymmetry is near 1, Vzz's sign and axis say little.", "The remaining notes are on the crystal's structure and ground state.", "Without spin–orbit coupling, a wide gap in r²SCAN of an oxide of Bi is typically within about 10% of the measured edge of absorption."]}, "run_times": {"this_property": ["r²SCAN single point with electric field gradients (20 atoms, 168 k-points, 800 eV cutoff): 18 s on 16 vCPUs (AMD EPYC).", "r²SCAN single point (20 atoms, 168 k-points): 13 s on 16 vCPUs (AMD EPYC).", "Together these used 8.3 vCPU-minutes."]}}